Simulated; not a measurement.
{"series": "decomposition of an adsorbed fragment, as the reaction changes (crystal: Si; face: (001)-2×1; cover of the other sites: none; site: the two atoms of one dimer; other atom's group: CH₃; top layers: with its top layer of Ge)", "what_changes": "the reaction", "about": "These values are gathered from the members' own records, and the series may have further members that aren't given here. A pair of members is compared in the methods that have both. The methods disagree on it if two put it in opposite orders, each by more than any stated margin, and it's otherwise too close to tell if one is within that margin. Signs are counted likewise. A percentage is null where the mean size is within the margin. Agreement between methods doesn't show that they're right.", "quantities": [{"quantity": "the reaction energy, in eV", "methods_and_checks": ["Plane-wave PAW DFT on slabs in VASP 6.6.1, with no zero-point terms. A learned potential proposed the structures, r²SCAN+rVV10 converged them, and any other method is a single point on those. This sort of step missed our check against measurements. Against a barrier that we estimated from the measured lifetime of SiH₃ on Si(001) and an assumed prefactor, with zero-point terms added and the lowest of our mechanisms, r²SCAN+rVV10 was 0.34 eV too low (36% of its size). On the same structures the error was 0.34 eV (37%) in HSE06-D3(BJ), 0.53 eV (56%) in rev-vdW-DF2, 0.40 eV (43%) in RPBE. These checks, and any counts of repeated searches, are from calculations in our DFT code, another code. On our DFT code's structures for 81 cases, VASP's barriers and energies differed from that code's by a mean 0.016 eV in r²SCAN+rVV10 (1.4% of their mean size), by 0.009 eV or less in HSE06-D3(BJ) and RPBE (under 1%), and by 0.031 eV in rev-vdW-DF2 (3%). In the 38 quickest of 64 cases that were repeated whole, r²SCAN+rVV10's values differed by a median 0.013 eV (1%). But three of those searches ended with another path or site, and had values up to fourfold, or 1.5 eV, apart. RPBE has no dispersion term, so can put a state that dispersion binds, as it does a large adsorbed molecule, far too high. The methods' agreement is therefore also counted without it."], "members": [{"member": "Al(CH₃)₂* → AlCH₃* + CH₃*, at the two atoms of one dimer (Ge–Al(CH₃)₂ and Ge–CH₃)", "note": "Its own record lists a doubt.", "r²SCAN+rVV10": -0.64, "HSE06-D3(BJ)": -0.67, "rev-vdW-DF2": -0.51, "RPBE": -0.39}, {"member": "Ga(CH₃)₂* → GaCH₃* + CH₃*, at the two atoms of one dimer (Ge–Ga(CH₃)₂ and Ge–CH₃)", "note": "Its own record lists a doubt.", "r²SCAN+rVV10": -0.81, "HSE06-D3(BJ)": -0.76, "rev-vdW-DF2": -0.68, "RPBE": -0.58}], "agreement": {"margin": 0.03, "all methods but RPBE": {"on_each_member's_sign": {"agree": 2, "disagree": 0}, "on_each_pair's_order": {"agree": 1, "disagree": 0}}, "all methods": {"on_each_member's_sign": {"agree": 2, "disagree": 0}, "on_each_pair's_order": {"agree": 1, "disagree": 0}}, "HSE06-D3(BJ) against r²SCAN+rVV10": {"on_each_member's_sign": {"agree": 2, "disagree": 0}, "on_each_pair's_order": {"agree": 1, "disagree": 0}, "mean_difference": 0.01, "mean_absolute_difference_as_percent_of_the_mean_size": 5.5, "mean_absolute_difference_in_changes_between_members_as_percent_of_their_mean_size": 47.1}, "rev-vdW-DF2 against r²SCAN+rVV10": {"on_each_member's_sign": {"agree": 2, "disagree": 0}, "on_each_pair's_order": {"agree": 1, "disagree": 0}, "mean_difference": 0.13, "mean_absolute_difference_as_percent_of_the_mean_size": 17.9, "mean_absolute_difference_in_changes_between_members_as_percent_of_their_mean_size": 0.0}, "RPBE against r²SCAN+rVV10": {"on_each_member's_sign": {"agree": 2, "disagree": 0}, "on_each_pair's_order": {"agree": 1, "disagree": 0}, "mean_difference": 0.24, "mean_absolute_difference_as_percent_of_the_mean_size": 33.1, "mean_absolute_difference_in_changes_between_members_as_percent_of_their_mean_size": 11.8}}}]}